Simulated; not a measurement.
{"formula": "Co2VSn", "space_group": "Fm-3m", "property": "surface energy and work function", "of": {"face": "(1 1 0)", "termination": "Co2VSn, with Co2VSn at 2.11 Å beneath it as cut"}, "method": {"name": "r²SCAN on a slab", "program": "dft", "known_error": "In our r²SCAN tests on four faces of Fe and Ni, work functions were 0.25 to 1.0 eV too low, and Fe's mean surface energy matched measurement; other magnets' are untested."}, "notes": ["Those differ slightly, which adds to the error of any difference between the runs, and can by itself fail a check.", "The surface stress is rough: in our test on one face of a metal, it went from 0.8 to 1.9 N/m with the mesh and the thickness.", "The moments are sizes, for each element's outermost atoms, however deep those lie. Each is within a sphere whose radius is about 0.4 of its atom's shortest bond, so a change in that bond at the face changes the value by that alone.", "The cut breaks 15.8 Co–Co (2.99 Å), 15.8 Co–Sn (2.59 Å), 15.8 Co–V (2.59 Å) and 15.8 V–Sn (2.99 Å) bonds per nm², for the two new faces together.", "The slab is bare and stoichiometric. A learned potential (PET-OMat) chose its cut and starting positions, from which r²SCAN relaxed it. A reconstruction may have been missed, and no other thickness was tried.", "The values leave out spin–orbit coupling.", "The remaining notes are on the crystal's structure and ground state.", "r²SCAN can give a metal moments that are too large, or that the real one lacks, and can choose the wrong order."], "caution": "Some of these results are doubtful; see the notes after them.", "structure": {"cell": {"a": 5.975}, "sites": [["Co", "8c", 0.25, 0.25, 0.25], ["V", "4a", 0, 0, 0], ["Sn", "4b", 0.5, 0.5, 0.5]], "relaxed_in": "r²SCAN", "starting_structure": "a measured one from the Crystallography Open Database", "slab": {"atoms": 20, "thickness_A": 10.6, "surface_cell": {"a": 4.22, "b": 5.97, "gamma": 90.0}}}, "values": {"surface_energy_J_per_m2": 1.85, "work_function_eV": 4.65, "tensile_surface_stress_averaged_over_directions_N_per_m": 3.5, "outer_atoms_move_out_from_slab_middle_A": {"Co": -0.14, "V": -0.16, "Sn": 0.32}, "moment_within_spheres_of_topmost_atoms_μB": {"Co": 1.27, "V": 0.49}, "their_moment_within_spheres_in_the_crystal_μB": {"Co": 1.2, "V": 0.77}}, "ground_state": {"method": "r²SCAN", "program": "dft", "energy_above_hull_meV_per_atom": 0, "magnetic_order": "ferromagnetic"}, "notes_on_the_results": {"notes": ["The final run leaves forces of up to 0.20 eV/Å, so the slab isn't fully relaxed.", "The slab was started in the crystal's magnetic order, and no other was tried, but the spins of some V atoms near a face turned over."]}, "run_times": {"this_property": ["The learned potential PET-OMat, first guess at the structure, which DFT may not use (4 atoms): 11 s on 4 vCPUs (AMD EPYC).", "The learned potential PET-OMat, screening and relaxations of candidate slabs, 3 runs (at most 96 atoms): from 21 s (1 face) to 97 s (7 faces) on 16 vCPUs, summing to 2.6 min.", "r²SCAN relaxation in a fixed cell, with its SCF unconverged (20 atoms, 63 k-points, spin-polarised, cell with vacuum): 4.4 min on 16 vCPUs (AMD EPYC).", "r²SCAN relaxation in a fixed cell, 4 runs (spin-polarised, cell with vacuum): from 83 s (12 atoms, 81 k-points, 4 steps) to 27 min (20 atoms, 63 k-points, 7 steps) on 16 vCPUs (AMD EPYC), summing to 39 min.", "r²SCAN single point (20 atoms, 130 k-points, spin-polarised, cell with vacuum): 3.7 min on 16 vCPUs (AMD EPYC).", "r²SCAN single point, 3 runs (4 atoms, spin-polarised): from 77 s (3,211 k-points) to 4.9 min (4,030 k-points) on 4 vCPUs (AMD EPYC), summing to 8.3 min.", "r²SCAN single point, 6 runs (spin-polarised): from 25 s (16 atoms, 169 k-points, cell with vacuum) to 2.4 min (32 atoms, 100 k-points, cell with vacuum) on 16 vCPUs (AMD EPYC), summing to 7.9 min.", "r²SCAN relaxation in a fixed cell (32 atoms, 49 k-points, spin-polarised, cell with vacuum, 5 steps): 1.8 min on 16 vCPUs (AMD EPYC).", "Together these used 16 vCPU-hours.", "These runs were for 5 cuts of its faces together."]}}